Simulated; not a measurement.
{"formula": "KAgAl2Br8", "space_group": "P-3", "property": "electric field gradients and quadrupole couplings", "method": {"name": "r²SCAN+rVV10", "program": "dft", "known_error": "In our tests on 74 crystals, 83 quadrupole couplings of various elements lay typically 10% from the measured ones, and within 25% four times in five, though small ones can be far off."}, "notes": ["The gradients are for atoms at rest. Vzz is the tensor's principal value of largest size. A coupling is the size of eQVzz/h, for the isotope's tabulated quadrupole moment Q (Stone, IAEA, INDC(NDS)-0833, 2021). A site's number counts its element's sites in the structure's order.", "The remaining notes are on the crystal's structure and ground state.", "r²SCAN+rVV10 puts Cu's and Ag's filled d levels too high, so such a compound's gap is typically 1 to 2 eV too narrow, and can close."], "values": {"sites": {"K": {"Vzz_1e21_V_per_m2": 0.048, "asymmetry": 0.0, "isotope": "39K", "quadrupole_coupling_size_MHz": 0.07, "highest_NQR_line_MHz": 0.035}, "Ag": {"Vzz_1e21_V_per_m2": -1.08, "asymmetry": 0.0}, "Al": {"Vzz_1e21_V_per_m2": -0.071, "asymmetry": 0.0, "isotope": "27Al", "quadrupole_coupling_size_MHz": 0.253, "highest_NQR_line_MHz": 0.076}, "Br1": {"Vzz_1e21_V_per_m2": 25.5, "asymmetry": 0.0, "Vzz_axis": "along c (towards a neighbouring Al)", "isotope": "79Br", "quadrupole_coupling_size_MHz": 190, "highest_NQR_line_MHz": 95.0}, "Br2": {"Vzz_1e21_V_per_m2": 26.7, "asymmetry": 0.21, "Vzz_axis": "towards a neighbouring Al", "isotope": "79Br", "quadrupole_coupling_size_MHz": 199, "highest_NQR_line_MHz": 100}}}, "structure": {"cell": {"a": 6.654, "c": 9.606}, "sites": [["K", "1a", 0, 0, 0], ["Ag", "1b", 0, 0, 0.5], ["Al", "2d", "1/3", "2/3", 0.2464], ["Br", "2d", "1/3", "2/3", 0.0067], ["Br", "6g", -0.0006, 0.3381, 0.3195]], "relaxed_in": "r²SCAN+rVV10", "starting_structure": "a calculated one from the Alexandria database"}, "ground_state": {"method": "r²SCAN+rVV10", "program": "dft", "energy_above_hull_meV_per_atom": 6, "magnetic_order": "none"}, "notes_on_the_results": {"notes": ["By Löwdin's projections, Br1's p orbital along the axis of Vzz holds 1.64 electrons, and the two across it 1.90 each on average; Br2's p orbital along the axis of Vzz holds 1.64 electrons, and the two across it 1.89 each on average. These counts move charge from anions to cations, so they compare only between sites with like neighbours, and to about 0.03 electron. In our tests such counts followed large changes of a gradient, but not always those of about 10%."]}, "run_times": {"this_property": ["r²SCAN+rVV10 single point with electric field gradients (12 atoms, 150 k-points): 10 s on 16 vCPUs (Intel Xeon).", "r²SCAN+rVV10 single point (12 atoms, 150 k-points): 13 s on 16 vCPUs (Intel Xeon).", "Together these used 6.1 vCPU-minutes."]}}